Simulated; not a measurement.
{"formula": "C16H13BrO2S", "space_group": "P-1", "property": "orbital make-up of the electronic states", "method": {"name": "r²SCAN+rVV10, with Löwdin's projections of the states", "program": "our DFT code", "known_error": "In our tests on 61 crystals, our DFT code and VASP agreed within 0.05 eV on a centre and 1 point on a share nine times in ten, but another choice of orbitals often changes a share by 10 to 60% of itself, and typically moves a centre by 0.1 eV, or by 0.3 for an early metal's d and 0.7 for a metal's p."}, "notes": ["Our DFT code projects the states on free atoms' orbitals, made orthogonal by Löwdin's method, and our own script averages over energy, so counts and shares are approximate.", "A shell's centre is the mean energy of the middle 80% of its filled states, over all its element's atoms, and its marks are the means around their 10% and 90% points. Its count includes its share of the bonds, so a formally empty shell has one too.", "Energies are from the valence-band top, and states are counted down to −12 eV. A shell may have gaps between its marks, so its centre is a mean and needn't be a level. Weight in a distant band can pull a mark far out, and the centre too.", "The shares of the highest filled and the lowest empty state are means over any states that are degenerate with them. Those within 0.3 eV can differ, since a flatter band nearby can outweigh that state.", "The rest of the states lies in shells that aren't named, such as most elements' outer s, or in no orbital, as between the atoms.", "These states are calculated without spin–orbit coupling, which would split Br 4p.", "The remaining notes are on the crystal's structure and ground state.", "In a crystal of molecules, the gap in r²SCAN+rVV10 was typically 35 to 45% narrower than by G₀W₀ in our tests."], "caution": "Some of these results are doubtful; see the notes after them.", "values": {"filled_shells": {"C 2p": {"electrons_per_atom": 2.8, "centre_eV": -5.04, "lower_mark_eV": -9.5, "upper_mark_eV": -1.2}, "H 1s": {"electrons_per_atom": 0.7, "centre_eV": -5.83, "lower_mark_eV": -10.1, "upper_mark_eV": -3.3}, "O 2p": {"electrons_per_atom": 4.5, "centre_eV": -4.32, "lower_mark_eV": -8.6, "upper_mark_eV": -0.9}, "S 3p": {"electrons_per_atom": 2.8, "centre_eV": -5.3, "lower_mark_eV": -9.0, "upper_mark_eV": -1.2}, "Br 4p": {"electrons_per_atom": 5.0, "centre_eV": -2.62, "lower_mark_eV": -5.6, "upper_mark_eV": -1.1}}, "shares_within_0.3_eV_of_the_valence_band_top_percent": {"C 2p": 83, "O 2p": 6, "S 3p": 4, "Br 4p": 3, "H 1s": 2, "the rest": 2}, "shares_within_0.3_eV_of_the_conduction_band_bottom_percent": {"C 2p": 87, "O 2p": 5, "H 1s": 2, "S 3p": 1, "the rest": 4}, "shares_of_the_highest_filled_state_percent": {"C 2p": 85, "O 2p": 6, "S 3p": 5, "H 1s": 2, "Br 4p": 1, "the rest": 2}, "shares_of_the_lowest_empty_state_percent": {"C 2p": 87, "O 2p": 4, "H 1s": 2, "S 3p": 1, "Br 4p": 1, "the rest": 5}}, "structure": {"cell": {"a": 8.243, "b": 7.676, "c": 11.205, "alpha": 90.42, "beta": 95.88, "gamma": 110.31}, "sites": [["C", "2i", -0.0021, 0.2518, 0.476], ["C", "2i", 0.0212, 0.2438, 0.259], ["C", "2i", 0.0454, 0.8308, 0.8559], ["C", "2i", 0.0725, 0.8263, 0.6438], ["C", "2i", 0.0729, 0.7425, 0.4188], ["C", "2i", 0.0686, 0.353, 0.6713], ["C", "2i", 0.0853, 0.4031, 0.7933], ["C", "2i", 0.2054, 0.9754, 0.8785], ["C", "2i", 0.2328, 0.9725, 0.6658], ["C", "2i", 0.2179, 0.4016, 0.6111], ["C", "2i", 0.2732, 0.0538, 1.0036], ["C", "2i", 0.252, 0.501, 0.8469], ["C", "2i", 0.2985, 0.0451, 0.7815], ["C", "2i", 0.3196, 0.0283, 0.3326], ["C", "2i", 0.3839, 0.4979, 0.6645], ["C", "2i", 0.3995, 0.5489, 0.7856], ["H", "2i", 0.0267, 0.6285, 0.1572], ["H", "2i", 0.0269, 0.227, 0.0695], ["H", "2i", 0.1431, 0.3602, 0.2738], ["H", "2i", 0.1778, 0.989, 0.0652], ["H", "2i", 0.2221, 1.003, 0.255], ["H", "2i", 0.3048, 0.034, 0.5918], ["H", "2i", 0.3013, 0.2038, 1.0085], ["H", "2i", 0.3006, 0.1233, 0.398], ["H", "2i", 0.3942, 0.0313, 0.035], ["H", "2i", 0.422, 0.1597, 0.7955], ["H", "2i", 0.4511, 0.0831, 0.3065], ["H", "2i", 0.4735, 0.3765, 0.1673], ["H", "2i", 0.5027, 0.4713, 0.3836], ["O", "2i", 0.1757, 0.3388, 0.4937], ["O", "2i", 0.3126, 0.6839, 0.3033], ["S", "2i", 0.2966, 0.81, 0.4005], ["Br", "2i", 0.2828, 0.5772, 0.0126]], "relaxed_in": "r²SCAN+rVV10", "starting_structure": "a measured one from the Crystallography Open Database"}, "ground_state": {"method": "r²SCAN+rVV10", "program": "our DFT code", "energy_above_hull_meV_per_atom": 220, "magnetic_order": "none"}, "notes_on_the_results": {"notes": ["What a shell has below the lowest energy that is counted, as in the 2s bands of N, O and F, is left out, so its count can be short. That limit may run through a band here, so the marks and centres of H 1s may depend on it.", "The remaining notes are on the crystal's structure and ground state.", "Its volume ends 6% smaller than in the measured structure from which it began. The calculation leaves out thermal and zero-point expansion."]}, "run_times": {"this_property": ["Our DFT code, r²SCAN+rVV10 single point with density of states (66 atoms, 48 k-points, 320-point k-mesh for the density of states): 26 min on 16 vCPUs (Intel Xeon)."]}}